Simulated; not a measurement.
{"formula": "Cr2VS4", "space_group": "Cm", "property": "piezoelectric response", "method": {"name": "r²SCAN, from the Berry phases and stresses of strained cells, the Born charges and the vibrations at Γ, at 0 K, with those charges from Berry phases, and with the electronic permittivity in HSE06, in its magnetic order and averaged over that order's domains", "program": "dft", "known_error": "In our tests of r²SCAN on three crystals like wurtzite, d₃₃ was 2 to 20% from the measured one, and a soft crystal's coefficients, or those whose electrons' and atoms' parts largely cancel, can be much further off; none of those tests was on a magnet."}, "notes": ["Perturbation theory here doesn't take r²SCAN with spin, so the electronic permittivity, on which k² and g rest in part, is HSE06's. In our tests HSE06's electronic permittivity was 5% below the measured one in MnO, and 7 to 25% below PBEsol+U's in four oxides.", "The coefficients are the independent ones of one structural domain, in Voigt's notation, with x along a and y in the plane of a and b. e is for a held strain, and d for a free crystal. Both change sign in the inverted crystal.", "The remaining notes are on the crystal's structure and ground state.", "r²SCAN can choose the wrong magnetic order, or give one to a crystal that really has none."], "caution": "The crystal's structure or ground state is in some doubt; see the notes after the results.", "structure": {"cell": {"a": 12.637, "b": 3.417, "c": 6.069, "beta": 117.85}, "sites": [["Cr", "2a", 0, 0, 0], ["Cr", "2a", 0.2648, 0, 0.2825], ["V", "2a", 0.5204, 0, 0.5614], ["S", "2a", 0.1377, 0, 0.8425], ["S", "2a", 0.3807, 0, 0.7339], ["S", "2a", 0.6302, 0, 0.3092], ["S", "2a", 0.8897, 0, 0.2449]], "relaxed_in": "r²SCAN", "starting_structure": "a calculated one from the Materials Project"}, "values": {"largest_longitudinal_e_C_per_m2": 0.78, "largest_longitudinal_d_pC_per_N": 5.5, "largest_shear_d_pC_per_N": 7.6, "size_of_hydrostatic_d_pC_per_N": 1.7, "largest_longitudinal_g_mV_m_per_N": 41.6, "largest_thickness_coupling_k2_percent": 2.3, "largest_shear_thickness_coupling_k2_percent": 2.3, "largest_clamped_film_e31f_C_per_m2": 0.38, "largest_harvesting_figure_GPa": 1.0, "e_C_per_m2": {"e11": 0.19, "e12": 0.0, "e13": -0.32, "e15": -0.38, "e24": -0.14, "e26": 0.04, "e31": 0.04, "e32": 0.13, "e33": -0.66, "e35": -0.1}, "d_pC_per_N": {"d11": 1.2, "d12": 0.7, "d13": -1.8, "d15": -6.0, "d24": -2.2, "d26": 1.2, "d31": 1.0, "d32": 2.4, "d33": -5.2, "d35": -0.1}, "elastic_constants_GPa": {"C11": 142, "C12": 44.4, "C13": 41.3, "C22": 154, "C23": 56.0, "C33": 161, "C44": 67.9, "C55": 56.9, "C66": 56.6, "C15": -10.8, "C25": 9.2, "C35": 20.2, "C46": 13.0}}, "ground_state": {"method": "r²SCAN", "program": "dft", "energy_above_hull_meV_per_atom": 45, "magnetic_order": "antiferromagnetic"}, "notes_on_the_results": {"notes": ["The longitudinal e is largest in size along (x, y, z) = (0.37, 0.00, 0.93), at −0.78 C/m². Of that, −0.47 comes from the electrons with the atoms held, and −0.31 from the atoms' shifts, to which the vibration at 227 cm⁻¹ (70% Cr, 15% S and 15% V, by kinetic energy) gives −0.18.", "A plate's most nearly longitudinal thickness vibration has a coupling k² of up to 2.3%, with the plate's normal along (x, y, z) = (0.23, 0.00, 0.97). Along it, the static permittivity with the cell held is 15.4, and the stiffness against stretching is 177 GPa. A shear thickness vibration's k² is up to 2.3%, with the normal along (x, y, z) = (0.96, 0.00, 0.30). Its motion is along (x, y, z) = (−0.33, 0.00, 0.94), with an e of 0.52 C/m² in size and a stiffness at zero field of 70.8 GPa. The static permittivity along that normal is 18.7.", "In a film that its substrate holds in the plane, the transverse coefficient e₃₁,f, which is the charge on its faces for a stretch in the plane, is up to 0.38 C/m² in size, with the film's normal along (x, y, z) = (0.27, 0.00, 0.96). With that normal, e₃₁,f is +0.38 C/m² for a stretch along (x, y, z) = (0.00, 1.00, 0.00), against +0.27 for one across that. Of the +0.38, +0.32 comes from the electrons with the atoms held, and +0.06 from the atoms' shifts, to which the vibration at 258 cm⁻¹ (67% S and 31% Cr, by kinetic energy) gives +0.08. The harvesting figure e₃₁,f²/ε is up to 1.0 GPa, with the normal along (x, y, z) = (0.09, 0.00, 1.00), where e₃₁,f is 0.37 C/m² in size and the film's relative permittivity is 14.7.", "In size, the largest longitudinal d is 5.5 pC/N, along (x, y, z) = (0.24, 0.00, 0.97). The largest voltage coefficient g of a plate with electrodes on its faces, which is d over the free crystal's permittivity, both along its normal, is 41.6 mV m/N, along (x, y, z) = (−0.09, 0.00, 1.00). The largest shear coefficient of any cut is 7.6 pC/N in size, with the field along (x, y, z) = (0.90, 0.00, 0.43), and the shear in a plane that contains the field. The hydrostatic coefficient, which is the polarisation that an equal pressure on all sides gives, is 1.7 pC/N in size.", "For comparison, the crystal was relaxed again and calculated wholly in PBEsol, with a U of 2.8 eV on Cr and 2.4 eV on V. Its volume there is 0.6% smaller. Its gap on the k-mesh is then 0.27 eV. That gives a largest longitudinal e of 0.66 C/m² and d of 5.7 pC/N. That relaxation, and any run in PBEsol with phonons or Berry phases, count in this record's times, but not in its values.", "The remaining notes are on the crystal's structure and ground state.", "The crystal lies 45 meV per atom above another structure of this formula, one from the Materials Project in space group C2/m.", "In its magnetic order, a distortion strains the crystal by up to 0.4% and shifts atoms by up to 0.07 Å, which is averaged out in the structure that is given.", "Without a U, the gap in r²SCAN of a compound with moments on an open d shell can be several times too narrow."]}, "run_times": {"this_property": ["r²SCAN finite-difference Γ-point phonons with their ground state (14 atoms, 180 k-points, spin-polarised): 37 min on 16 vCPUs (Intel Xeon).", "r²SCAN single point with Berry-phase polarisation, 56 runs (14 atoms, spin-polarised): from 22 s to 2.4 min (both of those: 6×6×6 k-mesh) on 16 vCPUs, summing to 58 min.", "HSE06 single point (14 atoms, 48 k-points, spin-polarised): 84 s on 16 vCPUs (Intel Xeon).", "HSE06 DFPT permittivity and Born charges with their ground state (14 atoms, 48 k-points, further k-points of its own for the field's response, spin-polarised): 10 min on 32 vCPUs (Intel Xeon).", "PBEsol+U single point, 14 runs (14 atoms, spin-polarised): from 9 s (3×3×3 k-mesh, light settings) to 60 s (48 k-points) on 4 vCPUs, summing to 7.0 min.", "PBEsol+U single point, 2 runs (14 atoms, spin-polarised): 18 s (192 k-points) and 18 s (180 k-points) on 16 vCPUs (AMD EPYC).", "PBEsol+U search for the lowest filling of the orbitals, 2 runs (14 atoms, 18 k-points, spin-polarised, light settings): 9 to 28 s each on 4 vCPUs.", "PBEsol+U relaxation (14 atoms, 100 k-points, spin-polarised, 6 steps): 39 s on 16 vCPUs (AMD EPYC).", "PBEsol+U single point with band energies, 3 runs (14 atoms, 180 k-points, spin-polarised): from 17 s (bands at 15 k-points) to 53 s (bands at 261 k-points) on 16 vCPUs, summing to 95 s.", "PBEsol+U DFPT Γ-point phonons, permittivity and Born charges with their ground state (14 atoms, 180 k-points, 630-point k-mesh for the density and further k-points of its own for the field's response, spin-polarised): 7.0 min on 32 vCPUs (Intel Xeon).", "PBEsol+U single point with Berry-phase polarisation, 13 runs (14 atoms, 392 k-points, spin-polarised): 20 to 84 s each on 16 vCPUs, summing to 12 min.", "Together these used 40 vCPU-hours."]}}